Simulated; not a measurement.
{"formula": "Y5Co5In", "space_group": "Cmcm", "property": "electric field gradients and quadrupole couplings", "method": {"name": "r²SCAN", "program": "dft", "known_error": "In our tests on 74 crystals, none a known magnet or with a U, 83 quadrupole couplings lay typically 10% from the measured ones, but small ones can be far off, and in four salts with nearly degenerate d orbitals Fe's Mössbauer splittings were mostly 1.6 to 3 times too large."}, "notes": ["The gradients are for atoms at rest. Vzz is the tensor's principal value of largest size. A coupling is the size of eQVzz/h, for the isotope's tabulated quadrupole moment Q (Stone, IAEA, INDC(NDS)-0833, 2021). A site's number counts its element's sites in the structure's order.", "Spin–orbit coupling is left out, which can move the gradients at and beside In. In our tests it moved some heavy elements' by next to nothing, and Bi's in Bi₂Se₃ by over half.", "The gradients are those of the magnetic state, whose order, uneven filling of the orbitals or slight distortion can give a site a gradient or an asymmetry that the structure's symmetry forbids. Where it makes a site's atoms differ, the largest is given. An NQR line leaves out the hyperfine field of that order, which would split it.", "The remaining notes are on the crystal's structure and ground state.", "r²SCAN puts the magnetic metals Cr, Fe and Co too low in energy beside many of their compounds, so one that has been made can seem unstable, most of all where that element is among its competing phases.", "r²SCAN can give a metal moments that are too large, or that the real one lacks, and can choose the wrong order."], "caution": "Some of these results are doubtful; see the notes after them.", "structure": {"cell": {"a": 4.25, "b": 10.182, "c": 20.891}, "sites": [["Y", "4c", 0, 0.3048, 0.25], ["Y", "8f", 0, 0.016, 0.1576], ["Y", "8f", 0, 0.2992, 0.0661], ["Co", "4c", 0, 0.6109, 0.25], ["Co", "8f", 0, 0.2864, 0.6566], ["Co", "8f", 0, 0.4055, 0.5671], ["In", "4a", 0, 0, 0]], "relaxed_in": "r²SCAN", "starting_structure": "a guess, made by putting other elements into another crystal's structure, and relaxing or resizing it with learned potentials"}, "values": {"sites": {"Y1": {"Vzz_1e21_V_per_m2": -3.38, "asymmetry": 0.03}, "Y2": {"Vzz_1e21_V_per_m2": -2.96, "asymmetry": 0.5}, "Y3": {"Vzz_1e21_V_per_m2": 3.52, "asymmetry": 0.28}, "Co1": {"Vzz_1e21_V_per_m2": -2.96, "asymmetry": 0.59, "isotope": "59Co", "quadrupole_coupling_size_MHz": 30.1, "highest_NQR_line_MHz": 6.21}, "Co2": {"Vzz_1e21_V_per_m2": -2.41, "asymmetry": 0.96, "isotope": "59Co", "quadrupole_coupling_size_MHz": 24.5, "highest_NQR_line_MHz": 4.73}, "Co3": {"Vzz_1e21_V_per_m2": 2.0, "asymmetry": 0.33, "isotope": "59Co", "quadrupole_coupling_size_MHz": 20.3, "highest_NQR_line_MHz": 4.31}, "In": {"Vzz_1e21_V_per_m2": 13.6, "asymmetry": 0.27, "Vzz_axis": "at 88° to its shortest bond (to Co)", "isotope": "115In", "quadrupole_coupling_size_MHz": 255, "highest_NQR_line_MHz": 42.2}}}, "ground_state": {"method": "r²SCAN", "program": "dft", "energy_above_hull_meV_per_atom": 81, "magnetic_order": "antiferromagnetic"}, "notes_on_the_results": {"notes": ["By Löwdin's projections, In's p orbital along the axis of Vzz holds 0.86 electrons, and the two across it 0.92 each on average. These counts move charge from anions to cations, so they compare only between sites with like neighbours, and to about 0.03 electron. In our tests an imbalance of under 0.2 electron followed the gradient poorly.", "At Y1, Y2, Y3, Co1, Co2 and Co3, a coarser mesh of k-points may change the gradient by up to a quarter, or by 0.04 × 10²¹ V/m² where it is small.", "Where the asymmetry is near 1, Vzz's sign and axis say little."]}, "run_times": {"this_property": ["r²SCAN single point with electric field gradients, 2 runs (44 atoms, spin-polarised): 3.2 min (56 k-points) and 5.1 min (112 k-points) on 16 vCPUs (AMD EPYC).", "r²SCAN single point (44 atoms, 96 k-points, spin-polarised): 6.5 min on 16 vCPUs (AMD EPYC).", "Together these used 4.0 vCPU-hours."]}}